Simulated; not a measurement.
{"formula": "V2CuSb3", "space_group": "P-4m2", "property": "Mössbauer parameters", "of": {"nucleus": "121Sb"}, "method": {"name": "r²SCAN", "program": "dft", "known_error": "In our tests its isomer shifts missed 16 measured ones by 0.5 mm/s on average, and its quadrupole couplings missed 83 measured ones of various elements, three of them Sb's, by 10% in the median."}, "notes": ["The parameters are for atoms at rest. Velocities are for the γ ray of 37.13 keV. The coupling is eQVzz, for the ground level's tabulated quadrupole moment Q of −543 mb (Stone, IAEA, INDC(NDS)-0833, 2021). A site's number counts its element's sites in the structure's order.", "The hyperfine field rests on the calculated magnetic order, leaves out its orbital and dipolar parts, and isn't given as a value. At Sb in Pd₂MnSb it was 15% too large (Phys. Rev. C 13, OSTI 7362589).", "The isomer shift is against InSb, from the density at the nucleus by a straight line that is fitted to the measured shifts of 16 sites. In our tests that line put InSb itself at +0.47 mm/s, and not at zero. How well it ranks similar crystals hasn't been tested.", "Spin–orbit coupling is left out, which can move the gradients at and beside Sb. In our tests it moved some heavy elements' by next to nothing, and Bi's in Bi₂Se₃ by over half.", "The gradients are those of the magnetic state, whose order, uneven filling of the orbitals or slight distortion can give a site a gradient or an asymmetry that the structure's symmetry forbids.", "The remaining notes are on the crystal's structure and ground state.", "r²SCAN can give a metal moments that are too large, or that the real one lacks, and can choose the wrong order."], "caution": "The crystal's structure or ground state is in some doubt; see the notes after the results.", "structure": {"cell": {"a": 3.705, "c": 8.063}, "sites": [["V", "2g", 0, 0.5, 0.2619], ["Cu", "1a", 0, 0, 0], ["Sb", "1b", 0.5, 0.5, 0], ["Sb", "2g", 0, 0.5, 0.6201]], "relaxed_in": "r²SCAN", "starting_structure": "a calculated one from the Alexandria database"}, "values": {"sites": {"Sb1": {"isomer_shift_mm_per_s": 1.38, "quadrupole_coupling_mm_per_s": 3.55, "Vzz_1e21_V_per_m2": -8.11, "asymmetry": 0, "Vzz_axis": "along c", "contact_hyperfine_field_T": null}, "Sb2": {"isomer_shift_mm_per_s": 0.2, "quadrupole_coupling_mm_per_s": -1.45, "Vzz_1e21_V_per_m2": 3.31, "asymmetry": 0.2, "Vzz_axis": "along c (towards a neighbouring V)", "contact_hyperfine_field_T": null}}, "mean_isomer_shift_mm_per_s": 0.59}, "ground_state": {"method": "r²SCAN", "program": "dft", "energy_above_hull_meV_per_atom": 123, "magnetic_order": "ferromagnetic", "kind_of_order_is_decided_in_this_method": false}, "notes_on_the_results": {"notes": ["At Sb1 the calculation gives a contact hyperfine field of −45.9 T, counted as positive along the crystal's net spin moment.", "At Sb2 the calculation gives a contact hyperfine field of −37.5 T, counted as positive along the crystal's net spin moment.", "By Löwdin's projections, Sb1's valence shell holds 1.64 s and 3.74 p electrons, of which the p orbital along the axis of Vzz holds 1.26 electrons, and the two across it 1.24 each on average; Sb2's valence shell holds 1.67 s and 3.53 p electrons, of which the p orbital along the axis of Vzz holds 1.17 electrons, and the two across it 1.18 each on average. These counts move charge from anions to cations, so they compare only between sites with like neighbours, and to about 0.03 electron. In our tests an imbalance of under 0.2 electron followed the gradient poorly. In a few test crystals an s electron was worth about −19 mm/s of shift, and a p electron +1.", "The remaining notes are on the crystal's structure and ground state.", "The magnetic order is undecided, since the lowest states are too close to rank with confidence."]}, "run_times": {"this_property": ["r²SCAN single point with electric field gradients, 2 runs (6 atoms, spin-polarised): 51 s (1,620 k-points) and 61 s (3,388 k-points) on 16 vCPUs (AMD EPYC).", "r²SCAN single point (6 atoms, 784 k-points, spin-polarised): 74 s on 4 vCPUs (AMD EPYC).", "Together these used 35 vCPU-minutes."]}}